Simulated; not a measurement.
{"formula": "Tl2SnS3", "space_group": "C2/m", "property": "relaxed structure and ground state", "method": {"name": "r²SCAN+D4", "program": "dft", "in_general": "The crystal is relaxed with density functional theory in a plane-wave PAW code, using r²SCAN+D4, with spin. That is r²SCAN, a meta-GGA functional, with the D4 correction for dispersion forces. DFT starts from a learned potential's guess (PET-MAD or PET-OMat) where that lies near the starting structure, and from the starting structure too where the guess goes far. A few collinear magnetic orders are tried wherever a moment survives, and the relaxation keeps the starting symmetry unless such an order lowers it. All this is at 0 K, for perfectly ordered crystals, without zero-point energy, spin–orbit coupling or a Hubbard U. D4 adds an attraction between pairs of atoms, whose strength goes by their elements, their numbers of neighbours and their estimated charges, and a term for triples. For many elements the pairs' strength can change abruptly with the number of neighbours, which put steps of up to 40 meV per atom in the energies of their measured crystals as we scaled the cells. Such steps turned up with Be, Na, Mg, K, Ca, Cr, Mn, Fe, Co, Ni, Rb, Sr, Tc, Ru, Pd, In, Sn, Cs, Ba, Eu, Re, Os, Tl and Pb, though seldom with some of them. Smaller ones, of up to about 7 meV per atom, also turned up with some of the other elements, most often Mo and W.", "caveats": ["Spin–orbit coupling, which is left out, may narrow this gap. In our tests on 202 insulators with thallium, pooled over methods from PBE and r²SCAN to hybrids and G₀W₀, it took 0.15 eV off the gap in the median, and up to 1.0."]}, "notes": ["The dispersion term of r²SCAN+D4 can change abruptly with an atom's number of neighbours. As we scaled measured crystals' cells, this put steps of up to 7 meV per atom in the energies of some with Sn, and of up to 13 meV per atom in the energies of some with Tl. We didn't check this crystal or its elements' references for such a step. One could make its cell and energy wrong."], "structure": {"cell": {"a": 23.24, "b": 3.874, "c": 7.439, "beta": 93.05}, "sites": [["Tl", "4i", 0.0083, 0, 0.2525], ["Tl", "4i", 0.1617, 0, 0.7786], ["Sn", "4i", 0.3498, 0, 0.727], ["S", "4i", 0.2159, 0, 0.2771], ["S", "4i", 0.4094, 0, 0.4789], ["S", "4i", 0.4124, 0, 0.9892]], "relaxed_in": "r²SCAN+D4", "starting_structure": "a measured one from the Crystallography Open Database", "before_relaxation": {"space_group": "C2/m", "cell": {"a": 23.052, "b": 3.837, "c": 7.386, "beta": 94.04}, "sites": [["Tl", "4i", 0.0059, 0, 0.2525], ["Tl", "4i", 0.1636, 0, 0.7875], ["Sn", "4i", 0.3509, 0, 0.7188], ["S", "4i", 0.2141, 0, 0.288], ["S", "4i", 0.4106, 0, 0.472], ["S", "4i", 0.413, 0, 0.9884]]}}, "values": {"volume_Å3_per_atom": 27.87, "density_g_per_cm3": 6.19, "formation_energy_eV_per_atom": -0.518, "band_gap_eV": 1.18, "least_direct_gap_eV": 1.18, "magnetic_order": "none"}, "measured": ["Measured at an unlisted temperature: a = 23.052 Å, b = 3.837 Å, c = 7.386 Å and β = 94.04° (Monatshefte für Chemie 115, 1133, 1984; COD 1540278). The relaxed volume is 2.6% larger. In the measured cell, the relaxed fractional coordinates put every atom within 0.10 Å of its measured place."], "notes_on_the_results": {"notes": ["Relaxed Tl₂SnS₃: space group C2/m, 12 atoms in the primitive cell, 27.87 Å³ per atom, 6.19 g/cm³", "Neighbours: Tl1 has 8 S at 3.28 to 3.50 Å and 2 Tl at 3.72 and 3.76 Å [TlS₈ cube]. Tl2 has 6 S (2 at 3.13, 2 at 3.17 and 2 at 3.48 Å) [1 more S at 3.85 Å]. Sn has 4 S (2 at 2.37 and 2 at 2.47 Å) [SnS₄ tetrahedron, angles 104 to 112°]. S1 has 2 Sn at 2.47 Å (104° apart) and 2 Tl at 3.48 Å. S2 has 1 Sn at 2.37 Å and 6 Tl (2 at 3.13, 2 at 3.32 and 2 at 3.50 Å). S3 has 1 Sn at 2.37 Å and 6 Tl (2 at 3.17, 2 at 3.28 and 2 at 3.48 Å). The shortest Tl–Sn distance is 3.82 Å and Sn–Sn 3.87 Å.", "Formation energy: −0.518 eV per atom, from hcp Tl (space group P6_3/mmc), grey Sn (space group Fd-3m) and orthorhombic S₈ (space group Fddd).", "Magnetism: no moments survive from a start with parallel spins.", "Band gap (r²SCAN+D4): 1.18 eV, direct, at Γ. Spin–orbit coupling, which is left out, may narrow this gap. In our tests on 202 insulators with thallium, pooled over methods from PBE and r²SCAN to hybrids and G₀W₀, it took 0.15 eV off the gap in the median, and up to 1.0."]}, "run_times": {"this_calculation": ["r²SCAN+D4 single point (12 atoms, 36 k-points, spin-polarised): 12 s on 4 vCPUs (AMD EPYC).", "r²SCAN+D4 relaxation, 2 runs (12 atoms): 9 s (120 k-points, 2 steps) and 15 s (36 k-points, 11 steps) on 16 vCPUs (Intel Xeon).", "r²SCAN+D4 single point with band energies (12 atoms, 36 k-points, bands at 75 k-points): 8 s on 16 vCPUs (Intel Xeon).", "r²SCAN+D4 single point with band energies, 2 runs (12 atoms, 36 k-points): 6 s (bands at 13 k-points) and 6 s (bands at 15 k-points) on 4 vCPUs (AMD EPYC).", "Together these used 10 vCPU-minutes."]}}